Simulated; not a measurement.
{"material": "Pm-3m YZn(110) on Fd-3m LaMg₂(110)", "family": "joints between two conductors", "design": {"substrate": "LaMg2", "film": "YZn", "fit": 1}, "method": "One abrupt interface between two stoichiometric slabs in vacuum, at 0 K, with the film strained to the substrate. Indices are on the axes of each space group's standard setting. Each crystal was relaxed beforehand in r²SCAN+rVV10 in VASP. The learned potential PET-MAD ranked its faces and endings, and with D3 chose the arrangement, and but for magnetic metals and some other magnets set the film's thinning and inner displacements and each slab's far face, which DFT holds as they are. r²SCAN+rVV10 in our DFT code (PAW, 480 eV, dipole correction) relaxed up to 6 Å on each side of the interface, and the same atoms of each slab alone, for up to three pairs of endings. The values are those of the pair with the highest work of separation less the cost of its two cuts, which is the potential's less what the bare slabs gain in DFT.", "check_against_measurements": {"summary": "The works were compared with published values for 30 pairs. The 6 pairs of solid elements, whose values rest on estimated surface energies, were 0.27 J/m² off (root mean square), but the 24 of a metal on a carbide, nitride or boride, mostly measured as liquid drops and then raised by 28% (the median by which the solid metals' calculated surface energies exceed their liquids' measured surface tensions), were 1.3 J/m² too high on average, and their differences hardly beat predicting none (1.15 against 1.26 J/m²). The work functions of 41 faces, nearly all of elements, were 0.31 eV off, and 0.11 eV too low on average. Works between other compounds, and the distance, are unchecked. About a fifth of the library was added after this comparison: most of its magnets, ordered alloys and semimetals, every crystal of over 24 atoms, and those with Pr, Nd or a noble gas.", "properties": {"work of separation": {"bar": "missed, with an error in a change of 1.18 J/m², against a bar of 0.45 and 1.44 for predicting no change", "least_change_taken_as_resolved": "1.45 J/m²"}, "contact potential": {"bar": "missed, with an error in a change of 0.41 eV, against a bar of 0.30 and 0.82 for predicting no change", "least_change_taken_as_resolved": "0.45 eV"}}}, "warnings": ["Nothing tests how far the two crystals would react in time, or whether this interface could be grown. Other faces, endings or oxygen contents can give very different values."], "substrate": {"formula": "LaMg2", "space_group": "Fd-3m", "lattice_lengths_A": [8.759, 8.759, 8.759], "face": "(110)", "cells_in_the_ending": 1, "outer_planes_before_relaxing": "La₂Mg₂, Mg₂ at 1.5 Å", "on_the_relaxed_bare_face": "each element's outermost atom lies at a depth of 0.0 Å for Mg and 0.1 Å for La", "bare_work_function_eV": 3.17}, "film": {"formula": "YZn", "space_group": "Pm-3m", "lattice_lengths_A": [3.553, 3.553, 3.553], "face": "(110)", "cells_in_the_ending": 1, "outer_planes_before_relaxing": "YZn, YZn at 2.5 Å", "on_the_relaxed_bare_face": "each element's outermost atom lies at a depth of 0.0 Å for Y and 0.1 Å for Zn", "note": "The lattice lengths are the unstrained crystal's, and the bare levels the strained film's.", "bare_work_function_eV": 3.74}, "fit": "3 cells of YZn(110) on 1 of LaMg₂(110), with [1-11] along [1-10], in 54.2 Å² and 54 atoms; the film is strained by +0.6% and +0.6% in the plane and −0.4% along its normal", "values": {"work_of_separation_J_per_m2": 2.02, "shortest_distance_across_A": 2.93, "contact_potential_eV": 0.58}, "standard_errors": {"work_of_separation_J_per_m2": 0.02, "contact_potential_eV": 0.25, "shortest_distance_across_A": 0.17}, "definitions": {"work_of_separation_J_per_m2": "The energy to part the interface into two relaxed slabs, with the film still strained.", "shortest_distance_across_A": "The shortest distance between an atom of the substrate and one of the film.", "contact_potential_eV": "The film's work function less the substrate's, on the bare faces that join.", "standard_errors": "Rough allowances for tied endings, a field in a slab, charge in r²SCAN's bands or a semimetal's gap on the k-mesh. They aren't statistical, and leave out the method's own error."}, "search": ["the learned potential PET-MAD, with D3's dispersion, relaxed 30 placings of 3 pairs of endings, and has a work of separation of 2.07 J/m² for this one", "LaMg₂ ends, before relaxing and in one cell of its face, in La₂Mg₂, Mg₂ at 1.5 Å", "YZn ends, before relaxing and in one cell of its face, in YZn, YZn at 2.5 Å"], "other_endings": ["in the same DFT with LaMg₂ ending in Mg₂, La₂Mg₂ at 1.5 Å, which ranks 0.04 J/m² behind: contact potential +0.07 eV and work of separation 1.98 J/m², with a bare work function of 3.67 eV for LaMg₂ and Zn–Mg nearest across (its joined cell's furthest atom, of Mg, moved 0.54 Å)", "in the same DFT with LaMg₂ ending in Mg, La₂Mg₂ at 1.5 Å (the cut goes through a plane of Mg₂, and leaves it partly filled, with Mg), which ranks 0.23 J/m² behind: contact potential +0.21 eV and work of separation 1.78 J/m², with a bare work function of 3.53 eV for LaMg₂ and Zn–Mg nearest across (its joined cell's furthest atom, of Zn, moved 1.36 Å; less sure, for a rearranged joined cell)", "another pair of endings ties with the first, in this ranking or in the potential's alone, so its values could have come first"], "bonding": "shortest distance across 2.93 Å (Zn–Mg, the film's atom first); contacts within 1.17 times their covalent radii and 0.7 Å of both atoms' shortest: Zn–Mg 3.7 per nm² at 2.93 Å, Zn–La 7.4 per nm² at 3.12–3.21 Å, Y–Mg 11.1 per nm² at 3.18–3.82 Å, Y–La 3.7 per nm² at 3.41–3.42 Å", "structure": {"cell_A": [[6.193, 0.0, 0.0], [0.0, 8.759, 0.0], [0.0, 0.0, 36.0]], "symbols": "Mg Mg La La Mg Mg Mg Mg La La Mg Mg Mg Mg La La Mg Mg Mg Mg La La Mg Mg Y Zn Y Zn Y Zn Y Zn Y Zn Y Zn Y Zn Y Zn Y Zn Y Zn Y Zn Y Zn Y Zn Y Zn Y Zn", "substrate_atoms": 24, "positions_from_the_learned_potential_A": [[6.19, 3.42, 6.57], [3.1, 7.51, 6.57], [0.01, 6.55, 8.05], [3.09, 4.39, 8.05], [4.64, 1.09, 8.02], [1.54, 1.09, 8.02], [3.1, 7.64, 9.57], [6.19, 3.3, 9.57], [3.1, 2.2, 11.08], [6.19, 8.75, 11.08], [1.55, 5.47, 11.1], [4.65, 5.47, 11.1], [0.01, 3.29, 12.65], [3.09, 7.65, 12.65], [6.18, 6.64, 14.15], [3.11, 4.31, 14.14], [4.65, 1.09, 14.09], [1.55, 1.1, 14.08], [3.15, 7.71, 15.8], [6.14, 3.22, 15.81], [3.01, 2.37, 16.97], [0.08, 8.55, 16.97], [1.56, 5.46, 16.92], [4.65, 5.47, 17.21], [4.64, 1.09, 29.43], [1.55, 1.09, 29.39], [0.52, 8.4, 26.95], [5.68, 2.56, 27.0], [4.64, 1.1, 24.47], [1.55, 1.1, 24.47], [0.53, 8.36, 21.96], [5.71, 2.58, 22.04], [4.64, 1.1, 19.7], [1.55, 1.09, 19.47], [0.52, 4.01, 29.43], [3.62, 4.01, 29.39], [2.58, 2.56, 26.95], [1.55, 5.48, 27.0], [0.51, 4.02, 24.47], [3.61, 4.02, 24.47], [2.55, 2.58, 21.96], [1.55, 5.48, 21.85], [0.38, 3.91, 19.4], [3.47, 4.13, 19.49], [2.58, 6.93, 29.43], [5.68, 6.93, 29.39], [4.65, 5.48, 26.95], [3.62, 8.4, 27.0], [2.58, 6.94, 24.47], [5.67, 6.94, 24.47], [4.64, 5.47, 21.99], [3.59, 8.37, 22.04], [2.71, 7.04, 19.41], [5.82, 6.82, 19.5]], "relaxed_positions_A": [[6.19, 3.42, 6.57], [3.1, 7.51, 6.57], [0.01, 6.55, 8.05], [3.09, 4.39, 8.05], [4.64, 1.09, 8.02], [1.54, 1.09, 8.02], [3.1, 7.64, 9.57], [6.19, 3.3, 9.57], [3.1, 2.2, 11.08], [6.19, 8.75, 11.08], [1.55, 5.47, 11.1], [4.65, 5.47, 11.1], [0.01, 3.27, 12.66], [3.08, 7.67, 12.66], [6.13, 6.51, 14.14], [3.16, 4.44, 14.14], [4.64, 1.09, 14.15], [1.55, 1.09, 14.14], [3.15, 7.69, 15.81], [6.14, 3.25, 15.81], [3.0, 2.32, 17.11], [0.1, 8.62, 17.1], [1.55, 5.47, 17.02], [4.64, 5.47, 17.34], [4.65, 1.09, 29.56], [1.55, 1.09, 29.52], [0.52, 8.4, 27.09], [5.68, 2.55, 27.13], [4.64, 1.09, 24.6], [1.55, 1.09, 24.6], [0.52, 8.36, 22.11], [5.74, 2.56, 22.14], [4.64, 1.09, 19.83], [1.55, 1.09, 19.69], [0.52, 4.01, 29.56], [3.62, 4.01, 29.52], [2.58, 2.56, 27.09], [1.55, 5.47, 27.13], [0.51, 4.01, 24.6], [3.61, 4.01, 24.6], [2.57, 2.59, 22.11], [1.55, 5.47, 21.92], [0.39, 3.93, 19.55], [3.46, 4.09, 19.64], [2.58, 6.93, 29.56], [5.68, 6.93, 29.52], [4.65, 5.48, 27.09], [3.62, 8.39, 27.13], [2.58, 6.93, 24.6], [5.68, 6.93, 24.6], [4.64, 5.47, 22.14], [3.55, 8.39, 22.14], [2.7, 7.02, 19.55], [5.83, 6.86, 19.64]], "largest_force_eV_per_A": 0.032}, "run_times": ["structure search with the learned potential PET-MAD and D3 (54 atoms): 169 s on 16 vCPUs (AMD EPYC).", "r²SCAN+rVV10 relaxation of a slab in our DFT code, 7 runs (24 to 54 atoms): 15 to 155 s each on 16 vCPUs (AMD EPYC, Intel Xeon).", "r²SCAN+rVV10 single point of a slab in our DFT code, 7 runs (24 to 54 atoms): 19 to 145 s each on 16 vCPUs (AMD EPYC, Intel Xeon)."]}